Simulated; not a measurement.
{"formula": "Tl3ThF7", "space_group": "Cm", "property": "band gap", "method": {"name": "HSE06, without phonons or spin–orbit coupling, but for the values that name the coupling", "program": "dft", "known_error": "In our tests on ten halides of Tl or Pb, HSE06 without spin–orbit coupling missed the measured gap by 0.3 eV on average, either way."}, "notes": ["HSE06's band edges were sought on its k-mesh, at points where the ground state's bands lie at or near their edges, and where its own levels pointed to a narrower gap. So a place that symmetry doesn't fix is usually taken from those bands, and is only rough.", "The change that spin–orbit coupling makes to the gap is from HSE06 made self-consistent with it.", "In our tests on five halides of Tl or Pb, HSE06's gap with the coupling was 0.4 to 1.0 eV narrower than the measured one.", "Coordinates of k are in the reciprocal axes of the conventional cell."], "structure": {"cell": {"a": 8.57, "b": 8.52, "c": 7.136, "beta": 118.4}, "sites": [["Tl", "2a", 0, 0, 0], ["Tl", "4b", 0.0118, 0.2481, 0.477], ["Th", "2a", 0.4615, 0, 0.9438], ["F", "2a", 0.1521, 0, 0.7701], ["F", "2a", 0.3756, 0, 0.203], ["F", "2a", 0.607, 0, 0.7436], ["F", "4b", 0.1536, 0.3219, 0.1682], ["F", "4b", 0.3746, 0.2308, 0.7496]], "relaxed_in": "r²SCAN", "starting_structure": "a calculated one from the Alexandria database"}, "values": {"band_gap_eV": 5.19, "gap_type": "indirect", "valence_top_at": "zone-boundary point k = (0.5, 0.5, 0)", "conduction_bottom_at": "near k = (0.97, 0, −0.29)", "least_direct_gap_eV": 5.4, "least_direct_gap_at": "near k = (0.9, 0.05, −0.24)", "band_gap_with_spin_orbit_eV": 5.02, "least_direct_gap_with_spin_orbit_eV": 5.23}, "ground_state": {"method": "r²SCAN", "program": "dft", "energy_above_hull_meV_per_atom": 40, "band_gap_eV": 4.53, "band_gap_with_spin_orbit_eV": 4.35, "magnetic_order": "none"}, "notes_on_the_results": {"notes": ["The remaining notes are on the crystal's structure and ground state.", "The crystal lies 40 meV per atom above another structure of this formula, one from the Materials Project in space group Cmcm."]}, "run_times": {"this_property": ["HSE06 single point with band energies, 2 runs (11 atoms): 17 s (18 k-points, bands at 3 k-points) and 27 s (3×3×3 k-mesh, bands at 7 k-points) on 16 vCPUs (Intel Xeon).", "HSE06+SOC single point with band energies (11 atoms, 18 k-points, bands at 3 k-points): 2.3 min on 16 vCPUs (Intel Xeon).", "Together these used 48 vCPU-minutes."]}}